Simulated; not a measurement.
{"material": "Ag₃Sn on ZnO(0001)", "family": "contacts to zinc oxide and gallium oxide", "design": {"semiconductor": "ZnO", "face": "(0001)", "contact": "Ag3Sn"}, "name": "Ag₃Sn on ZnO(0001)", "semiconductor": "ZnO", "semiconductor_face": "(0001)", "contact": "Ag3Sn", "contact_structure": "relaxed from COD 9011118", "contact_space_group": "Pmmn", "spin": "none, so any magnetic order is left out", "terminating_element": null, "segregated_element": null, "method": "Periodic cells of alternating semiconductor and contact, each with two interfaces and its own orientation of the contact, which takes the strain. The learned potential PET-MAD chose each cell's endings and arrangement. Our DFT code then relaxed all but the semiconductor's middle in r²SCAN (PAW, 480 eV). A barrier joins r²SCAN's Fermi level to the bulk's HSE06 band edges through the electrostatic potential in that middle, with spin–orbit coupling in the valence edge. It is the named face's, and the interface energy is the mean of that face's and the opposite one's. The interface energy is against the bulk semiconductor and the strained contact, whose strain energy is the learned potential's, at the chemical potentials given, which are in the middle of any range that is left free, and against the pure element for any added atoms. That with no reservoir has each cell at the potentials that favour it least, of those that the two crystals allow. A relaxation has settled once its forces are under 0.12 eV/Å and the next step promises under 0.03 eV, or once they are under 0.35 eV/Å and two steps have gained under 0.03 eV.", "check_against_measurements": {"summary": "This method failed its comparison with measurements on such contacts. Against published electron barriers of 28 contacts on ZnO and β-Ga₂O₃, it was 0.57 eV off (root mean square), and 0.28 eV too low on average. The difference between two contacts was 0.75 eV off, which is worse than the 0.25 eV of predicting none, as it makes barriers vary with the metal far more than measured ones do. Compounds and interface energies are unchecked. That comparison came before the search was made to favour stoichiometric faces, and a rerun of most of its cases was still worse than predicting none. The calculated gaps of ZnO and β-Ga₂O₃ are only 2.50 and 4.19 eV, against a measured 3.35 (as quoted in Allen's thesis, University of Canterbury, 2008) and 4.88 (as quoted by Mock et al., Physical Review B 96, 245205, 2017), so hole barriers are probably too low. So these values are this method's, and aren't known to be a real contact's.", "properties": {}}, "notes": ["on this polar face the barrier is rough, as the potential's slope in the semiconductor's middle is followed in a straight line to the face", "every interface is clean and at 0 K; the search lets the outer 3 to 4 Å of each crystal mix, which for a reactive metal can take up most or all of the contact, as that may be only 11 Å thick", "the search is short and can miss the lowest arrangement, and the barriers have no image lowering or band bending", "the k-mesh is shifted to leave out the zone's centre, so states at a band's very edge aren't sampled; a negative barrier means that the Fermi level lies in the band, and its size is rough", "VASP supplied the band edges' small steps from the k-mesh to the true extrema, and the spin–orbit shift", "in choosing the cells, any more or less O than a stoichiometric face has was priced at whichever end of the semiconductor's range of chemical potentials favours it least", "the search could add or remove outer atoms, so the element that meets the contact needn't be the one that usually ends this face"], "caution": "Some of these results are doubtful; see the notes after them.", "electron_barrier_eV": -0.25, "hole_barrier_eV": 2.75, "hse06_band_gap_eV": 2.5, "interface_energy_J_per_m2": 0.93, "interface_energy_with_no_reservoir_J_per_m2": 0.93, "values_are": "means over the cells", "cells_without_a_result": 0, "barrier_standard_error_eV": 0.19, "barrier_standard_error_is": "from the 0.27 eV by which such a contact's cells usually scatter", "chemical_potentials_against_the_elements_eV": {"Zn": -1.64, "O": -1.64, "Ag": -0.01, "Sn": -0.03}, "cells": [{"contact_face": "(001)", "contact_strains_percent": [1.3, -6.9], "area_angstrom2": 54.5, "formula": "Ag36O54Sn12Zn54", "electron_barrier_eV": -0.2, "hole_barrier_eV": 2.7, "interface_energy_J_per_m2": 0.99, "rough_electron_barrier_at_the_opposite_face_eV": 0.83, "k_mesh": [6, 4, 1], "largest_force_eV_per_angstrom": 0.072, "relaxation_settled": true, "thickest_mixed_layer_angstrom": 0.0, "contact_atoms": 48, "contact_atoms_over_3.6_angstrom_from_the_semiconductors": 34, "structure_from_the_learned_potential": {"lattice_angstrom": [[0.0, 5.61, 0.0], [-9.716, 0.0, 0.0], [2.401, 0.005, 40.225]], "species": ["Ag", "Ag", "Sn", "Sn", "Ag", "Ag", "Ag", "Ag", "Ag", "Ag", "Sn", "Sn", "O", "O", "O", "O", "O", "O", "Zn", "Zn", "Zn", "Zn", "Zn", "Zn", "O", "O", "O", "O", "O", "O", "Zn", "Zn", "Zn", "Zn", "Zn", "Zn", "O", "O", "O", "O", "O", "O", "Zn", "Zn", "Zn", "Zn", "Zn", "Zn", "O", "O", "O", "O", "O", "O", "Zn", "Zn", "Zn", "Zn", "Zn", "Zn", "O", "O", "O", "O", "O", "O", "Zn", "Zn", "Zn", "Zn", "Zn", "Zn", "O", "O", "O", "O", "O", "O", "Zn", "Zn", "Zn", "Zn", "Zn", "Zn", "O", "O", "O", "O", "O", "O", "Zn", "Zn", "Zn", "Zn", "Zn", "Zn", "O", "O", "O", "O", "O", "O", "Zn", "Zn", "Zn", "Zn", "Zn", "Zn", "O", "O", "O", "Zn", "O", "O", "O", "Zn", "Zn", "Zn", "Zn", "Zn", "Ag", "Ag", "Ag", "Ag", "Ag", "Ag", "Sn", "Sn", "Sn", "Sn", "Ag", "Ag", "Ag", "Ag", "Ag", "Ag", "Ag", "Ag", "Ag", "Ag", "Ag", "Ag", "Sn", "Sn", "Sn", "Sn", "Ag", "Ag", "Ag", "Ag", "Ag", "Ag", "Ag", "Ag", "Ag", "Ag"], "cartesian_positions_angstrom": [[-2.445, 1.832, -15.573], [-7.259, 1.831, -15.563], [-2.368, 4.636, -15.528], [-7.327, 4.635, -15.525], [-0.001, 2.009, -14.056], [-4.848, 4.843, -14.026], [-7.065, 0.565, -12.957], [-2.638, 0.575, -12.956], [-2.191, 3.368, -12.952], [-7.524, 3.36, -12.95], [-4.854, 2.324, -12.856], [-9.71, 5.166, -12.812], [-4.858, 2.758, -10.767], [-9.715, 5.576, -10.735], [-1.646, 2.83, -10.74], [-8.07, 2.829, -10.736], [-6.501, 0.019, -10.737], [-3.214, 0.02, -10.736], [-4.858, 4.709, -10.222], [-9.717, 1.92, -10.208], [-6.517, 1.853, -10.068], [-3.198, 1.853, -10.068], [-1.667, 4.661, -10.059], [-8.048, 4.661, -10.058], [-4.857, 4.67, -8.207], [-9.716, 1.87, -8.199], [-6.473, 1.874, -8.11], [-3.241, 1.875, -8.111], [-1.616, 4.68, -8.103], [-8.098, 4.679, -8.102], [-3.261, 5.601, -7.511], [-6.454, 5.601, -7.51], [-1.601, 2.796, -7.507], [-8.115, 2.796, -7.507], [-9.716, 0.024, -7.506], [-4.858, 2.828, -7.508], [-6.473, -0.0, -5.534], [-8.1, 2.804, -5.532], [-3.243, -0.0, -5.535], [-4.858, 2.811, -5.532], [0.0, 0.007, -5.53], [-1.616, 2.804, -5.532], [-8.097, 4.676, -4.91], [-0.0, 1.871, -4.9], [-4.858, 4.675, -4.9], [-6.477, 1.87, -4.91], [-1.62, 4.676, -4.91], [-3.24, 1.87, -4.91], [-8.097, 4.675, -2.929], [0.0, 1.87, -2.929], [-4.858, 4.675, -2.929], [-6.478, 1.87, -2.929], [-1.619, 4.675, -2.929], [-3.239, 1.87, -2.929], [-6.478, 0.0, -2.296], [-8.097, 2.805, -2.296], [-3.239, 0.0, -2.296], [-4.858, 2.805, -2.296], [0.0, 0.0, -2.296], [-1.619, 2.805, -2.296], [-6.478, 0.0, -0.316], [-8.097, 2.805, -0.316], [-3.239, 0.0, -0.316], [-4.858, 2.805, -0.316], [0.0, 0.0, -0.316], [-1.619, 2.805, -0.316], [-8.097, 4.675, 0.316], [0.0, 1.87, 0.316], [-4.858, 4.675, 0.316], [-6.478, 1.87, 0.316], [-1.619, 4.675, 0.316], [-3.239, 1.87, 0.316], [-8.097, 4.675, 2.296], [0.0, 1.87, 2.296], [-4.858, 4.675, 2.296], [-6.478, 1.87, 2.296], [-1.619, 4.675, 2.296], [-3.239, 1.87, 2.296], [-6.478, 0.0, 2.929], [-8.097, 2.805, 2.929], [-3.239, 0.0, 2.929], [-4.858, 2.805, 2.929], [0.0, 0.0, 2.929], [-1.619, 2.805, 2.929], [-6.48, -0.003, 4.919], [-8.102, 2.807, 4.914], [-3.239, -0.003, 4.919], [-4.86, 2.806, 4.916], [-0.002, 0.0, 4.914], [-1.618, 2.807, 4.914], [-8.104, 4.672, 5.521], [-0.002, 1.866, 5.524], [-4.86, 4.674, 5.519], [-6.484, 1.871, 5.508], [-1.616, 4.672, 5.521], [-3.236, 1.871, 5.507], [-6.49, 1.876, 7.505], [-3.232, 1.877, 7.504], [-1.611, 4.67, 7.521], [-8.11, 4.669, 7.521], [-9.718, 1.858, 7.521], [-4.861, 4.674, 7.523], [-6.494, 0.007, 8.076], [-3.229, 0.007, 8.076], [-4.861, 2.789, 8.088], [-0.003, -0.001, 8.139], [-8.108, 2.8, 8.122], [-1.614, 2.8, 8.121], [-4.864, 2.787, 10.095], [-6.486, 0.01, 10.082], [-3.242, 0.01, 10.081], [-4.864, 4.667, 10.573], [-1.605, 2.798, 10.12], [-8.121, 2.8, 10.122], [-0.006, 5.6, 10.149], [-8.096, 4.669, 10.765], [-1.634, 4.667, 10.759], [-3.244, 1.87, 10.8], [-6.486, 1.869, 10.8], [-0.006, 1.854, 10.827], [-7.301, 3.251, 13.023], [-2.417, 0.444, 13.021], [-2.428, 3.253, 13.021], [-7.313, 0.445, 13.025], [-4.864, 1.829, 13.137], [-0.008, 1.843, 13.622], [-0.006, 4.647, 13.692], [-4.864, 4.646, 13.829], [-2.47, 1.861, 15.643], [-7.271, 1.862, 15.648], [-7.293, 4.666, 15.732], [-2.452, 4.667, 15.723], [-0.015, 0.455, 16.475], [-4.873, 0.458, 16.525], [-0.015, 3.263, 16.486], [-4.872, 3.263, 16.523], [-2.44, 3.268, 18.286], [-7.308, 3.267, 18.298], [-2.44, 0.45, 18.292], [-7.311, 0.449, 18.301], [-0.016, 1.854, 19.108], [-4.877, 1.855, 19.128], [-0.017, 4.659, 19.281], [-4.871, 4.66, 19.301], [-2.443, 1.871, 20.956], [-7.307, 1.869, 20.961], [-2.446, 4.674, 21.062], [-7.308, 4.672, 21.081], [-0.02, 0.468, 21.976], [-4.877, 0.468, 21.98], [-0.037, 3.258, 21.996], [-4.859, 3.257, 21.999], [-2.448, 3.296, 23.679], [-7.303, 3.288, 23.644], [-2.45, 0.508, 23.637], [-7.306, 0.471, 23.68]]}, "structure_relaxed_in_r2scan": {"lattice_angstrom": [[0.0, 5.61, 0.0], [-9.716, 0.0, 0.0], [2.444, -0.026, 40.583]], "species": ["Ag", "Ag", "Sn", "Sn", "Ag", "Ag", "Ag", "Ag", "Ag", "Ag", "Sn", "Sn", "O", "O", "O", "O", "O", "O", "Zn", "Zn", "Zn", "Zn", "Zn", "Zn", "O", "O", "O", "O", "O", "O", "Zn", "Zn", "Zn", "Zn", "Zn", "Zn", "O", "O", "O", "O", "O", "O", "Zn", "Zn", "Zn", "Zn", "Zn", "Zn", "O", "O", "O", "O", "O", "O", "Zn", "Zn", "Zn", "Zn", "Zn", "Zn", "O", "O", "O", "O", "O", "O", "Zn", "Zn", "Zn", "Zn", "Zn", "Zn", "O", "O", "O", "O", "O", "O", "Zn", "Zn", "Zn", "Zn", "Zn", "Zn", "O", "O", "O", "O", "O", "O", "Zn", "Zn", "Zn", "Zn", "Zn", "Zn", "O", "O", "O", "O", "O", "O", "Zn", "Zn", "Zn", "Zn", "Zn", "Zn", "O", "O", "O", "Zn", "O", "O", "O", "Zn", "Zn", "Zn", "Zn", "Zn", "Ag", "Ag", "Ag", "Ag", "Ag", "Ag", "Sn", "Sn", "Sn", "Sn", "Ag", "Ag", "Ag", "Ag", "Ag", "Ag", "Ag", "Ag", "Ag", "Ag", "Ag", "Ag", "Sn", "Sn", "Sn", "Sn", "Ag", "Ag", "Ag", "Ag", "Ag", "Ag", "Ag", "Ag", "Ag", "Ag"], "cartesian_positions_angstrom": [[-2.448, 1.88, -15.72], [-7.306, 1.886, -15.729], [-2.439, 4.681, -15.581], [-7.309, 4.69, -15.603], [-0.004, 2.028, -14.016], [-4.873, 4.836, -14.044], [-7.09, 0.622, -12.993], [-2.632, 0.606, -12.991], [-2.227, 3.413, -12.968], [-7.482, 3.42, -12.978], [-4.85, 2.311, -12.818], [-9.707, 5.14, -12.79], [-4.855, 2.748, -10.738], [-9.715, 5.553, -10.72], [-1.647, 2.823, -10.728], [-8.064, 2.823, -10.728], [-6.504, 0.014, -10.718], [-3.205, 0.013, -10.715], [-4.855, 4.708, -10.239], [-9.713, 1.91, -10.239], [-6.521, 1.844, -10.057], [-3.19, 1.844, -10.056], [-1.669, 4.647, -10.04], [-8.04, 4.648, -10.043], [-4.857, 4.666, -8.201], [-9.715, 1.864, -8.203], [-6.475, 1.87, -8.089], [-3.239, 1.871, -8.088], [-1.616, 4.674, -8.078], [-8.098, 4.675, -8.08], [-3.264, 5.596, -7.515], [-6.45, 5.596, -7.515], [-1.594, 2.788, -7.512], [-8.119, 2.789, -7.514], [-9.715, 0.025, -7.51], [-4.857, 2.827, -7.512], [-6.472, -0.005, -5.528], [-8.101, 2.799, -5.527], [-3.244, -0.005, -5.528], [-4.858, 2.807, -5.526], [0.001, 0.003, -5.524], [-1.614, 2.799, -5.526], [-8.095, 4.672, -4.919], [0.001, 1.868, -4.904], [-4.858, 4.672, -4.905], [-6.477, 1.867, -4.918], [-1.62, 4.673, -4.919], [-3.238, 1.867, -4.918], [-8.097, 4.675, -2.929], [0.0, 1.87, -2.929], [-4.858, 4.675, -2.929], [-6.478, 1.87, -2.929], [-1.619, 4.675, -2.929], [-3.239, 1.87, -2.929], [-6.478, 0.0, -2.296], [-8.097, 2.805, -2.296], [-3.239, 0.0, -2.296], [-4.858, 2.805, -2.296], [0.0, 0.0, -2.296], [-1.619, 2.805, -2.296], [-6.478, 0.0, -0.316], [-8.097, 2.805, -0.316], [-3.239, 0.0, -0.316], [-4.858, 2.805, -0.316], [0.0, 0.0, -0.316], [-1.619, 2.805, -0.316], [-8.097, 4.675, 0.316], [0.0, 1.87, 0.316], [-4.858, 4.675, 0.316], [-6.478, 1.87, 0.316], [-1.619, 4.675, 0.316], [-3.239, 1.87, 0.316], [-8.097, 4.675, 2.296], [0.0, 1.87, 2.296], [-4.858, 4.675, 2.296], [-6.478, 1.87, 2.296], [-1.619, 4.675, 2.296], [-3.239, 1.87, 2.296], [-6.478, 0.0, 2.929], [-8.097, 2.805, 2.929], [-3.239, 0.0, 2.929], [-4.858, 2.805, 2.929], [0.0, 0.0, 2.929], [-1.619, 2.805, 2.929], [-6.48, -0.007, 4.905], [-8.104, 2.8, 4.903], [-3.243, -0.008, 4.905], [-4.862, 2.802, 4.902], [-0.002, -0.002, 4.901], [-1.618, 2.8, 4.903], [-8.103, 4.67, 5.515], [-0.003, 1.863, 5.525], [-4.862, 4.668, 5.524], [-6.483, 1.866, 5.507], [-1.618, 4.67, 5.512], [-3.24, 1.867, 5.505], [-6.488, 1.867, 7.481], [-3.241, 1.87, 7.479], [-1.617, 4.67, 7.487], [-8.111, 4.67, 7.49], [-9.722, 1.856, 7.502], [-4.865, 4.665, 7.505], [-6.495, 0.001, 8.092], [-3.233, 0.002, 8.084], [-4.865, 2.78, 8.104], [-0.007, -0.012, 8.131], [-8.102, 2.801, 8.106], [-1.626, 2.803, 8.104], [-4.87, 2.772, 10.084], [-6.49, -0.006, 10.072], [-3.245, 0.001, 10.061], [-4.862, 4.658, 10.597], [-1.613, 2.808, 10.08], [-8.121, 2.806, 10.083], [-0.011, 5.599, 10.119], [-8.091, 4.67, 10.786], [-1.651, 4.671, 10.791], [-3.221, 1.866, 10.809], [-6.517, 1.864, 10.816], [-0.011, 1.865, 10.705], [-7.271, 3.274, 13.088], [-2.435, 0.484, 13.071], [-2.477, 3.279, 13.074], [-7.31, 0.482, 13.088], [-4.874, 1.842, 12.969], [-0.016, 1.88, 13.563], [-0.015, 4.674, 13.39], [-4.872, 4.679, 13.748], [-2.454, 1.87, 15.838], [-7.315, 1.867, 15.867], [-7.265, 4.672, 15.758], [-2.506, 4.676, 15.74], [-0.03, 0.457, 16.495], [-4.879, 0.474, 16.661], [-0.03, 3.274, 16.498], [-4.881, 3.26, 16.642], [-2.448, 3.279, 18.428], [-7.299, 3.279, 18.468], [-2.446, 0.451, 18.446], [-7.302, 0.462, 18.462], [-0.015, 1.863, 19.146], [-4.874, 1.868, 19.31], [-0.024, 4.667, 19.271], [-4.859, 4.671, 19.332], [-2.414, 1.868, 21.356], [-7.299, 1.87, 21.4], [-2.412, 4.676, 21.219], [-7.3, 4.671, 21.241], [0.004, 0.458, 22.187], [-4.863, 0.457, 22.17], [-0.013, 3.276, 22.192], [-4.844, 3.27, 22.193], [-2.433, 3.305, 23.946], [-7.288, 3.305, 23.976], [-2.438, 0.498, 23.935], [-7.284, 0.461, 24.013]]}}, {"contact_face": "(100)", "contact_strains_percent": [-6.8, -6.9], "area_angstrom2": 54.5, "formula": "Ag34O54Sn12Zn54", "electron_barrier_eV": -0.31, "hole_barrier_eV": 2.81, "interface_energy_J_per_m2": 0.86, "rough_electron_barrier_at_the_opposite_face_eV": 0.51, "k_mesh": [6, 4, 1], "largest_force_eV_per_angstrom": 0.102, "relaxation_settled": true, "thickest_mixed_layer_angstrom": 0.0, "contact_atoms": 46, "contact_atoms_over_3.6_angstrom_from_the_semiconductors": 32, "structure_from_the_learned_potential": {"lattice_angstrom": [[0.0, 5.61, 0.0], [-9.716, 0.0, 0.0], [4.015, -2.337, 39.803]], "species": ["Ag", "Ag", "Ag", "Ag", "Ag", "Ag", "Sn", "Sn", "Ag", "Ag", "Ag", "Ag", "Sn", "Sn", "O", "O", "O", "O", "O", "O", "Zn", "Zn", "Zn", "Zn", "Zn", "Zn", "O", "O", "O", "O", "O", "O", "Zn", "Zn", "Zn", "Zn", "Zn", "Zn", "O", "O", "O", "O", "O", "O", "Zn", "Zn", "Zn", "Zn", "Zn", "Zn", "O", "O", "O", "O", "O", "O", "Zn", "Zn", "Zn", "Zn", "Zn", "Zn", "O", "O", "O", "O", "O", "O", "Zn", "Zn", "Zn", "Zn", "Zn", "Zn", "O", "O", "O", "O", "O", "O", "Zn", "Zn", "Zn", "Zn", "Zn", "Zn", "O", "O", "O", "O", "O", "O", "Zn", "Zn", "Zn", "Zn", "Zn", "Zn", "O", "O", "O", "O", "O", "O", "Zn", "Zn", "Zn", "Zn", "Zn", "Zn", "O", "O", "Zn", "O", "O", "O", "O", "Zn", "Zn", "Zn", "Zn", "Zn", "Ag", "Ag", "Ag", "Ag", "Ag", "Ag", "Sn", "Sn", "Sn", "Sn", "Ag", "Ag", "Ag", "Ag", "Ag", "Ag", "Ag", "Ag", "Ag", "Ag", "Ag", "Ag", "Sn", "Sn", "Ag", "Ag", "Ag", "Ag", "Ag", "Ag", "Sn", "Sn"], "cartesian_positions_angstrom": [[-4.825, 2.807, -16.246], [-9.682, 0.024, -16.246], [-4.83, 5.607, -15.724], [-9.68, 2.832, -15.741], [-7.257, 4.215, -15.22], [-2.392, 4.222, -15.243], [-2.395, 1.416, -15.178], [-7.253, 1.414, -15.142], [-6.279, 5.568, -12.951], [-1.552, 2.847, -12.933], [-8.296, 2.855, -12.966], [-3.308, 5.591, -12.945], [-4.821, 2.835, -12.948], [-0.001, -0.028, -12.947], [-4.857, 2.812, -10.786], [0.001, -0.003, -10.785], [-6.467, 5.607, -10.718], [-8.107, 2.808, -10.726], [-1.614, 2.808, -10.7], [-3.243, 5.608, -10.706], [-6.506, 1.86, -10.138], [-8.068, 4.663, -10.124], [-9.714, 1.887, -10.109], [-3.218, 1.858, -10.117], [-4.857, 4.695, -10.097], [-1.641, 4.667, -10.108], [-6.473, 1.876, -8.16], [-8.099, 4.68, -8.15], [-9.714, 1.864, -8.138], [-3.244, 1.874, -8.143], [-4.857, 4.669, -8.131], [-1.612, 4.68, -8.138], [-8.094, 2.808, -7.519], [-6.48, 5.616, -7.518], [-3.237, 5.612, -7.51], [-4.861, 2.801, -7.503], [-1.619, 2.805, -7.515], [-9.712, 5.608, -7.5], [-6.478, 0.002, -5.542], [-8.096, 2.807, -5.543], [-3.238, 0.002, -5.536], [-4.859, 2.805, -5.531], [0.001, 0.001, -5.529], [-1.619, 2.806, -5.54], [-8.095, 4.674, -4.904], [0.001, 1.872, -4.905], [-4.859, 4.677, -4.906], [-6.48, 1.869, -4.904], [-1.62, 4.674, -4.904], [-3.238, 1.87, -4.904], [-8.097, 4.675, -2.929], [0.0, 1.87, -2.929], [-4.858, 4.675, -2.929], [-6.478, 1.87, -2.929], [-1.619, 4.675, -2.929], [-3.239, 1.87, -2.929], [-6.478, 0.0, -2.296], [-8.097, 2.805, -2.296], [-3.239, 0.0, -2.296], [-4.858, 2.805, -2.296], [0.0, 0.0, -2.296], [-1.619, 2.805, -2.296], [-6.478, 0.0, -0.316], [-8.097, 2.805, -0.316], [-3.239, 0.0, -0.316], [-4.858, 2.805, -0.316], [0.0, 0.0, -0.316], [-1.619, 2.805, -0.316], [-8.097, 4.675, 0.316], [0.0, 1.87, 0.316], [-4.858, 4.675, 0.316], [-6.478, 1.87, 0.316], [-1.619, 4.675, 0.316], [-3.239, 1.87, 0.316], [-8.097, 4.675, 2.296], [0.0, 1.87, 2.296], [-4.858, 4.675, 2.296], [-6.478, 1.87, 2.296], [-1.619, 4.675, 2.296], [-3.239, 1.87, 2.296], [-6.478, 0.0, 2.929], [-8.097, 2.805, 2.929], [-3.239, 0.0, 2.929], [-4.858, 2.805, 2.929], [0.0, 0.0, 2.929], [-1.619, 2.805, 2.929], [-6.477, -0.003, 4.921], [-8.098, 2.806, 4.917], [-3.24, 0.002, 4.916], [-4.854, 2.806, 4.916], [-0.003, -0.003, 4.921], [-1.626, 2.806, 4.916], [-8.098, 4.674, 5.521], [-0.007, 1.872, 5.511], [-4.853, 4.672, 5.523], [-6.474, 1.872, 5.51], [-1.627, 4.672, 5.524], [-3.24, 1.866, 5.527], [-6.47, 1.877, 7.508], [-0.011, 1.877, 7.509], [-1.632, 4.669, 7.524], [-4.849, 4.669, 7.523], [-3.24, 1.858, 7.524], [-8.099, 4.675, 7.525], [-0.016, 0.008, 8.08], [-6.467, 0.008, 8.079], [-8.099, 2.79, 8.09], [-3.241, 5.608, 8.143], [-4.852, 2.8, 8.124], [-1.63, 2.801, 8.125], [-0.007, 0.01, 10.086], [-8.101, 2.789, 10.098], [-8.102, 4.668, 10.578], [-6.48, 0.01, 10.087], [-3.243, 5.6, 10.153], [-4.844, 2.799, 10.124], [-1.641, 2.801, 10.125], [-3.243, 1.855, 10.83], [-4.871, 4.668, 10.764], [-1.617, 4.669, 10.77], [-9.723, 1.869, 10.804], [-6.481, 1.87, 10.804], [-0.829, 0.446, 13.027], [-5.661, 3.255, 13.024], [-0.816, 3.254, 13.03], [-5.649, 0.445, 13.029], [-8.096, 1.829, 13.131], [-3.24, 1.845, 13.626], [-3.237, 4.648, 13.698], [-8.094, 4.647, 13.838], [-0.786, 1.867, 15.649], [-5.703, 1.866, 15.646], [-5.683, 4.669, 15.734], [-0.806, 4.674, 15.736], [-8.105, 0.464, 16.534], [-8.102, 3.267, 16.535], [-3.248, 3.269, 16.491], [-3.246, 0.461, 16.478], [-8.101, 1.861, 19.138], [-3.245, 1.858, 19.109], [-5.667, 3.273, 18.304], [-0.82, 3.271, 18.291], [-5.665, 0.457, 18.293], [-0.825, 0.456, 18.308], [-8.097, 4.668, 19.311], [-3.239, 4.665, 19.301], [-8.041, 0.489, 21.98], [-3.294, 0.485, 21.998], [-5.665, 4.716, 21.079], [-0.818, 4.657, 21.08], [-8.155, 3.277, 21.986], [-3.18, 3.279, 22.01], [-5.657, 1.898, 20.973], [-0.82, 1.868, 20.973]]}, "structure_relaxed_in_r2scan": {"lattice_angstrom": [[0.0, 5.61, 0.0], [-9.716, 0.0, 0.0], [3.993, -2.324, 40.892]], "species": ["Ag", "Ag", "Ag", "Ag", "Ag", "Ag", "Sn", "Sn", "Ag", "Ag", "Ag", "Ag", "Sn", "Sn", "O", "O", "O", "O", "O", "O", "Zn", "Zn", "Zn", "Zn", "Zn", "Zn", "O", "O", "O", "O", "O", "O", "Zn", "Zn", "Zn", "Zn", "Zn", "Zn", "O", "O", "O", "O", "O", "O", "Zn", "Zn", "Zn", "Zn", "Zn", "Zn", "O", "O", "O", "O", "O", "O", "Zn", "Zn", "Zn", "Zn", "Zn", "Zn", "O", "O", "O", "O", "O", "O", "Zn", "Zn", "Zn", "Zn", "Zn", "Zn", "O", "O", "O", "O", "O", "O", "Zn", "Zn", "Zn", "Zn", "Zn", "Zn", "O", "O", "O", "O", "O", "O", "Zn", "Zn", "Zn", "Zn", "Zn", "Zn", "O", "O", "O", "O", "O", "O", "Zn", "Zn", "Zn", "Zn", "Zn", "Zn", "O", "O", "Zn", "O", "O", "O", "O", "Zn", "Zn", "Zn", "Zn", "Zn", "Ag", "Ag", "Ag", "Ag", "Ag", "Ag", "Sn", "Sn", "Sn", "Sn", "Ag", "Ag", "Ag", "Ag", "Ag", "Ag", "Ag", "Ag", "Ag", "Ag", "Ag", "Ag", "Sn", "Sn", "Ag", "Ag", "Ag", "Ag", "Ag", "Ag", "Sn", "Sn"], "cartesian_positions_angstrom": [[-4.848, 2.369, -16.436], [-9.727, 0.421, -16.435], [-4.862, 5.27, -15.289], [-9.713, 3.141, -15.307], [-7.28, 4.202, -16.159], [-2.431, 4.202, -16.141], [-2.422, 1.397, -15.248], [-7.287, 1.401, -15.274], [-6.392, 5.835, -12.929], [-1.547, 2.645, -12.942], [-8.208, 2.616, -12.937], [-3.328, 5.758, -12.939], [-4.854, 2.825, -12.94], [0.037, -0.011, -12.939], [-4.851, 2.806, -10.788], [0.007, 0.01, -10.785], [-6.467, 5.602, -10.686], [-8.089, 2.82, -10.686], [-1.617, 2.818, -10.689], [-3.232, 5.603, -10.686], [-6.492, 1.86, -10.111], [-8.073, 4.673, -10.108], [-9.712, 1.903, -10.107], [-3.212, 1.858, -10.111], [-4.849, 4.691, -10.103], [-1.628, 4.672, -10.11], [-6.466, 1.876, -8.129], [-8.101, 4.683, -8.125], [-9.713, 1.865, -8.127], [-3.242, 1.875, -8.129], [-4.854, 4.666, -8.123], [-1.607, 4.682, -8.126], [-8.092, 2.808, -7.518], [-6.473, 5.612, -7.516], [-3.234, 5.611, -7.516], [-4.854, 2.804, -7.494], [-1.616, 2.808, -7.517], [-9.712, 5.614, -7.493], [-6.475, -0.001, -5.532], [-8.095, 2.804, -5.533], [-3.237, -0.001, -5.532], [-4.856, 2.803, -5.516], [0.002, -0.0, -5.516], [-1.618, 2.804, -5.532], [-8.092, 4.672, -4.91], [0.002, 1.873, -4.91], [-4.856, 4.677, -4.91], [-6.478, 1.868, -4.909], [-1.62, 4.673, -4.91], [-3.234, 1.867, -4.909], [-8.097, 4.675, -2.929], [0.0, 1.87, -2.929], [-4.858, 4.675, -2.929], [-6.478, 1.87, -2.929], [-1.619, 4.675, -2.929], [-3.239, 1.87, -2.929], [-6.478, 0.0, -2.296], [-8.097, 2.805, -2.296], [-3.239, 0.0, -2.296], [-4.858, 2.805, -2.296], [0.0, 0.0, -2.296], [-1.619, 2.805, -2.296], [-6.478, 0.0, -0.316], [-8.097, 2.805, -0.316], [-3.239, 0.0, -0.316], [-4.858, 2.805, -0.316], [0.0, 0.0, -0.316], [-1.619, 2.805, -0.316], [-8.097, 4.675, 0.316], [0.0, 1.87, 0.316], [-4.858, 4.675, 0.316], [-6.478, 1.87, 0.316], [-1.619, 4.675, 0.316], [-3.239, 1.87, 0.316], [-8.097, 4.675, 2.296], [0.0, 1.87, 2.296], [-4.858, 4.675, 2.296], [-6.478, 1.87, 2.296], [-1.619, 4.675, 2.296], [-3.239, 1.87, 2.296], [-6.478, 0.0, 2.929], [-8.097, 2.805, 2.929], [-3.239, 0.0, 2.929], [-4.858, 2.805, 2.929], [0.0, 0.0, 2.929], [-1.619, 2.805, 2.929], [-6.485, -0.008, 4.905], [-8.098, 2.804, 4.903], [-3.24, -0.004, 4.904], [-4.859, 2.797, 4.906], [0.006, -0.007, 4.905], [-1.62, 2.798, 4.906], [-8.098, 4.666, 5.537], [0.005, 1.863, 5.51], [-4.863, 4.672, 5.504], [-6.484, 1.863, 5.51], [-1.616, 4.672, 5.504], [-3.239, 1.865, 5.52], [-6.489, 1.859, 7.486], [0.008, 1.86, 7.486], [-1.614, 4.676, 7.482], [-4.867, 4.676, 7.481], [-3.24, 1.864, 7.504], [-8.098, 4.658, 7.52], [-0.003, 0.0, 8.116], [-6.477, 0.0, 8.117], [-8.098, 2.782, 8.14], [-3.241, 5.588, 8.086], [-4.879, 2.806, 8.078], [-1.602, 2.806, 8.079], [-0.002, -0.004, 10.103], [-8.099, 2.774, 10.122], [-8.099, 4.656, 10.679], [-6.479, -0.004, 10.104], [-3.243, 5.582, 10.076], [-4.87, 2.811, 10.055], [-1.612, 2.813, 10.057], [-3.241, 1.864, 10.556], [-4.872, 4.664, 10.768], [-1.611, 4.668, 10.768], [-9.748, 1.866, 10.851], [-6.45, 1.867, 10.852], [-0.801, 0.492, 13.111], [-5.723, 3.284, 13.109], [-0.766, 3.281, 13.103], [-5.687, 0.496, 13.108], [-8.102, 1.856, 13.041], [-3.244, 1.886, 13.222], [-3.245, 4.683, 13.293], [-8.104, 4.69, 13.846], [-0.857, 1.856, 16.425], [-5.638, 1.9, 16.427], [-5.844, 4.692, 15.752], [-0.649, 4.673, 15.753], [-8.101, 0.467, 16.926], [-8.11, 3.284, 16.927], [-3.244, 3.298, 15.836], [-3.25, 0.449, 15.844], [-8.105, 1.87, 19.519], [-3.247, 1.871, 18.426], [-5.662, 3.243, 18.971], [-0.821, 3.318, 18.85], [-5.672, 0.415, 18.832], [-0.832, 0.49, 18.954], [-8.103, 4.676, 19.714], [-3.245, 4.674, 19.59], [-8.203, 0.463, 22.239], [-3.135, 0.498, 22.131], [-5.636, 4.691, 21.481], [-0.83, 4.685, 21.484], [-7.97, 3.284, 22.232], [-3.322, 3.309, 22.174], [-5.644, 1.65, 22.625], [-0.817, 2.12, 22.644]]}}], "notes_on_the_results": {"notes": ["at electron barriers under 0.37 eV the Fermi level is inside r²SCAN's own conduction band, whose electrons may hold the barrier up", "in cell 2 the thin contact has sheared, changed its structure or lost its order, as most atoms in its middle have left its crystal's sites, and the interface energy includes what that gained"]}, "run_times": ["structure search with the learned potential PET-MAD, 2 runs (154 to 156 atoms): 627 to 655 s each on 16 vCPUs (AMD EPYC).", "r²SCAN relaxation in our DFT code, 2 runs (154 to 156 atoms): 228 to 468 s each on 16 vCPUs (AMD EPYC).", "r²SCAN single point in our DFT code (156 atoms): 1,562 s on 16 vCPUs (AMD EPYC).", "r²SCAN single point in our DFT code (154 atoms): 604 s on 16 vCPUs (Intel Xeon)."]}